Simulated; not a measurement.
{"formula": "C4H14N2O10S2V", "space_group": "P-1", "property": "magnetic ordering temperature, exchange couplings and magnons", "method": {"name": "r²SCAN+U+rVV10 (U = 1 eV on V) fit to collinear orders' energies, with a classical Monte Carlo", "program": "The DFT code and UppASD 6.0.2", "known_error": "On oxides and fluorides with a U it was mostly too low, and came within a quarter of the measured ordering temperature for 7 of 9 in our first test but only 1 of 11 in a second, where it gave 0.1 to 2 times the measured one, and it was far too high for a ferromagnetic iodide."}, "notes": ["These values belong to the calculated collinear order, which may well not be the real one, and another order would have others.", "The couplings are from the energies of collinear orders, with the relaxed crystal held. 16 runs were made, in cells of up to 132 atoms. The k-meshes have 8 to 24 points.", "The model leaves out anisotropy, which can hold a collinear order against a small gain.", "The Curie–Weiss temperature is much rougher than an ordering temperature, and can have the wrong sign where couplings compete.", "A coupling's neighbours are the number of such pairs that an atom of its first site has, on average.", "With the same couplings, quantum spins S would have mean-field and Curie–Weiss temperatures (S + 1)/S times as large as these classical ones.", "With a U the couplings and magnons may still be too strong. Classical spins order too low, which can hide that in the temperature.", "The remaining notes are on the crystal's structure and ground state.", "r²SCAN+U+rVV10 can choose the wrong magnetic order, or give one to a crystal that really has none.", "A U can give moments to a compound with one d electron that really has none, as it does the metal SrVO₃, and VO₂, whose ions really pair."], "caution": "Some of these results are doubtful; see the notes after them.", "structure": {"cell": {"a": 6.217, "b": 6.961, "c": 15.356, "alpha": 90.02, "beta": 91.25, "gamma": 115.89}, "sites": [["N", "2i", 0.0177, 0.1229, 0.0771], ["N", "2i", 0.1577, 0.5675, 0.5747], ["H", "2i", -0.0021, 0.7572, 0.3928], ["H", "2i", 0.0183, 0.2571, 0.1063], ["H", "2i", 0.0291, 0.0241, 0.1254], ["H", "2i", 0.0613, 0.601, 0.6211], ["H", "2i", 0.1558, 0.307, 0.5071], ["H", "2i", 0.2256, 0.8705, 0.0173], ["H", "2i", 0.2269, 0.303, 0.9748], ["H", "2i", 0.2805, 0.8749, 0.5222], ["H", "2i", 0.2457, 0.0521, 0.6977], ["H", "2i", 0.3197, 0.5922, 0.6035], ["H", "2i", 0.3232, 0.6844, 0.4564], ["H", "2i", 0.3567, 0.0341, 0.9254], ["H", "2i", 0.3892, 0.252, 0.0607], ["H", "2i", 0.5074, 0.0592, 0.6994], ["V", "2i", 0.4422, 0.5717, 0.2324], ["C", "2i", 0.034, 0.3375, 0.5487], ["C", "2i", 0.1994, 0.7109, 0.4985], ["C", "2i", 0.2139, 0.9867, 0.9722], ["C", "2i", 0.2275, 0.1823, 0.0198], ["O", "2i", 0.0051, 0.11, 0.3566], ["O", "2i", 0.0683, 0.7999, 0.1617], ["O", "2i", 0.1348, 0.5842, 0.8633], ["O", "2i", 0.1278, 0.5626, 0.2647], ["O", "2i", 0.2417, 0.4242, 0.7407], ["O", "2i", 0.2824, 0.2459, 0.2364], ["O", "2i", 0.3699, 0.0646, 0.3588], ["O", "2i", 0.3904, 0.4192, 0.3738], ["O", "2i", 0.4115, 0.1312, 0.7203], ["O", "2i", 0.4368, 0.5948, 0.1298], ["S", "2i", 0.045, 0.4104, 0.7996], ["S", "2i", 0.2574, 0.2024, 0.3325]], "relaxed_in": "r²SCAN+U+rVV10 (U = 1 eV on V)", "starting_structure": "a measured one from the Crystallography Open Database"}, "values": {"curie_temperature_K": null, "mean_field_temperature_K": null, "curie_weiss_temperature_K": -2.2, "model_keeps_the_order": false, "magnon_bandwidth_meV": null, "mean_spins_with_what_they_induce_μB": {"V": 1.0}, "chief_couplings": [{"pair": "V–V", "distance_Å": 6.22, "neighbours": 2, "J_meV": -0.28}, {"pair": "V–V", "distance_Å": 6.96, "neighbours": 2, "J_meV": 0.0}, {"pair": "V–V", "distance_Å": 7.02, "neighbours": 2, "J_meV": 0.0}, {"pair": "V–V", "distance_Å": 7.3, "neighbours": 1, "J_meV": 0.0}, {"pair": "V–V", "distance_Å": 8.33, "neighbours": 1, "J_meV": 0.0}, {"pair": "V–V", "distance_Å": 8.7, "neighbours": 1, "J_meV": 0.0}]}, "ground_state": {"method": "r²SCAN+U+rVV10", "program": "dft", "energy_above_hull_meV_per_atom": 114, "magnetic_order": "ferromagnetic", "kind_of_order_is_decided_in_this_method": false}, "notes_on_the_results": {"notes": ["They are fitted to E = −Σ J e·e over pairs of unit vectors, so a positive J favours parallel spins. There are 7 couplings, out to 9.1 Å, which take in those of longer bonds. Of the couplings, 1 is too small to tell from none, and taken as none. The fit misses the energies by 0.00 meV per spin, where those energies span 0.57 meV per spin. One of the orders lies 0.56 meV per spin below the calculated order.", "All of one atom's couplings add up to: V −0.56 meV.", "Cooled in UppASD, the model ends in a spiral or canted state, 0.56 meV per spin below this order. In that state the V–V pairs at 6.22 Å that are parallel in this order have a mean cosine of −1.00, and the V–V pairs at 7.02 Å that are parallel in this order have a mean cosine of −0.84.", "In a classical Monte Carlo (UppASD) the cooled state orders at 0.07 K, against 2.2 K in mean field. Since that state isn't the collinear order that was calculated, neither of its temperatures is given as a value. Its couplings of over a twentieth of the strongest join the spins only into chains. The Monte Carlo's figure then rests on what little holds the order together, and on the shape of the sample that was simulated, so it isn't given as a value. Whether and where the real crystal orders would also depend on quantum fluctuations and on the anisotropy, which is left out.", "The remaining notes are on the crystal's structure and ground state.", "The magnetic order is undecided, since the lowest states are too close to rank with confidence.", "The gap depends on the order: in r²SCAN+U+rVV10 and on the same k-points, another state, with opposed spins and no net moment, has a gap that is 0.17 eV wider."]}, "run_times": {"this_property": ["r²SCAN+U+rVV10 single point, 16 runs (spin-polarised): from 20 s to 42 s (both of those: 66 atoms, 24 k-points) on 16 vCPUs (AMD EPYC), summing to 8.3 min.", "UppASD, classical Heisenberg Monte Carlo temperature scan with the model's ground state (2 spins and 9 couplings per cell, supercells of some thousands of spins): 43 s on 16 vCPUs (AMD EPYC).", "Together these used 2.4 vCPU-hours."]}}